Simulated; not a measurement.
{"formula": "Rb2HfBr2Cl4", "space_group": "I4/mmm", "property": "refractive index and optical absorption", "method": {"name": "r²SCAN+rVV10 by independent particles, moved to HSE06's gap, without excitons, local fields, phonons or spin–orbit coupling", "program": "dft", "known_error": "In our tests on 54 crystals with direct gaps over 1.2 eV, it missed the refractive index measured below the gap by 3% on average, while Abbe numbers were about a quarter too high, and absorption near the edge was often only half the measured."}, "notes": ["The onsets rest on HSE06's gap, which is too narrow in such halides, and leave out excitons, which lower a real edge and so take back part of that error. In our tests on five, that gap lay from 1.5 eV under the measured edge of absorption to 0.3 above it.", "The remaining notes are on the crystal's structure and ground state.", "The gap of a halide in r²SCAN+rVV10 is typically 25 to 35% too narrow, by our tests.", "With spin–orbit coupling a gap in r²SCAN+rVV10 is usually too narrow, so it needn't be nearer the real one than the gap without."], "caution": "Some of these results are doubtful; see the notes after them.", "structure": {"cell": {"a": 7.198, "c": 10.317}, "sites": [["Rb", "4d", 0, 0.5, 0.25], ["Hf", "2a", 0, 0, 0], ["Br", "4e", 0, 0, 0.2534], ["Cl", "8h", 0.2401, 0.2401, 0]], "relaxed_in": "r²SCAN+rVV10", "starting_structure": "a calculated one from the Alexandria database"}, "values": {"refractive_index_at_long_wavelengths": 1.8, "electronic_permittivity": 3.23, "refractive_index_at_589_nm": 1.84, "refractive_index_at_589_nm_by_polarisation": {"across c": 1.82, "along c": 1.87}, "birefringence_at_long_wavelengths": 0.037, "birefringence_at_589_nm": 0.044, "abbe_number": 29, "onset_of_direct_absorption_at_1_per_μm_eV": 4.97, "onset_above_band_gap_eV": 0.18, "onset_of_direct_absorption_at_10_per_μm_eV": 5.14, "direct_absorption_at_589_nm_per_μm": 0, "efficiency_of_an_ideal_solar_cell_0.5_μm_thick_by_direct_absorption_percent": 0.0}, "ground_state": {"method": "r²SCAN+rVV10", "program": "dft", "energy_above_hull_meV_per_atom": 3, "magnetic_order": "none"}, "notes_on_the_results": {"notes": ["Every transition is moved up by 0.83 eV, which makes the least direct gap 4.80 eV, as in HSE06. That is also its band gap.", "The transition across r²SCAN+rVV10's least direct gap, at Γ, is forbidden or nearly so: its Kane energy 2|p|²/m is under 0.01 eV. The first transition at that point whose mean Kane energy is 1 eV or more lies 0.20 eV higher.", "The polarisations' onsets lie close together: their spread, from where one reaches 1 per μm to where all do, is 0.07 eV.", "Up to 12 eV, the mean ε₂, smoothed by 0.1 eV, has peaks of 3.8 at 5.4 eV, 3.6 at 6.1 eV, 3.1 at 8.0 eV and 4.5 at 9.5 eV.", "Spin–orbit coupling, which is left out, narrows the least direct gap by 0.19 eV, and may move the onsets by as much.", "The remaining notes are on the crystal's structure and ground state.", "The crystal's relaxation began in space group C2/m with 9 atoms in the primitive cell, and ended within 0.03 Å of the higher symmetry of space group I4/mmm."]}, "run_times": {"this_property": ["HSE06 single point with band energies (9 atoms, 24 k-points, bands at 4 k-points): 21 s on 16 vCPUs (Intel Xeon).", "r²SCAN+rVV10 single point with independent-particle optics (9 atoms, 72 k-points, 36-point k-mesh for the optics, 96 bands, k·p interpolation between the k-points): 49 s on 4 vCPUs (Intel Xeon).", "r²SCAN+rVV10 single point with independent-particle optics (9 atoms, 72 k-points, 1 k-point for the optics, 29 empty bands): 29 s on 4 vCPUs (Intel Xeon).", "Together these used 11 vCPU-minutes."]}}